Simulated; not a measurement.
{"formula": "Y3Ti3O8Se2", "space_group": "P2_1/m", "property": "electric field gradients and quadrupole couplings", "method": {"name": "r²SCAN+U (U = 1.4 eV on Ti)", "program": "dft", "known_error": "In our tests on 74 crystals, none a known magnet or with a U, 83 quadrupole couplings lay typically 10% from the measured ones, but small ones can be far off, and in four salts with nearly degenerate d orbitals Fe's Mössbauer splittings were mostly 1.6 to 3 times too large."}, "notes": ["The gradients are for atoms at rest. Vzz is the tensor's principal value of largest size. A coupling is the size of eQVzz/h, for the isotope's tabulated quadrupole moment Q (Stone, IAEA, INDC(NDS)-0833, 2021). A site's number counts its element's sites in the structure's order.", "The gradients are those of the magnetic state, whose order, uneven filling of the orbitals or slight distortion can give a site a gradient or an asymmetry that the structure's symmetry forbids. Where it makes a site's atoms differ, the largest is given. An NQR line leaves out the hyperfine field of that order, which would split it.", "The remaining notes are on the crystal's structure and ground state.", "r²SCAN+U can choose the wrong magnetic order, or give one to a crystal that really has none.", "A U can give moments to a compound with one d electron that really has none, as it does the metal SrVO₃, and VO₂, whose ions really pair."], "caution": "Some of these results are doubtful; see the notes after them.", "structure": {"cell": {"a": 9.756, "b": 3.81, "c": 13.23, "beta": 110.52}, "sites": [["Y", "2e", 0.0464, 0.25, 0.1604], ["Y", "2e", 0.4114, 0.25, 0.5908], ["Y", "2e", 0.5841, 0.25, 0.9162], ["Ti", "2e", 0.6816, 0.25, 0.2275], ["Ti", "2e", 0.8039, 0.25, 0.6012], ["Ti", "2e", 0.946, 0.25, 0.4017], ["O", "2e", -0.0003, 0.25, 0.5727], ["O", "2e", 0.1805, 0.25, 0.4286], ["O", "2e", 0.3642, 0.25, 0.7657], ["O", "2e", 0.552, 0.25, 0.0804], ["O", "2e", 0.6063, 0.25, 0.5299], ["O", "2e", 0.7364, 0.25, 0.3875], ["O", "2e", 0.8737, 0.25, 0.2405], ["O", "2e", 0.883, 0.25, 0.7461], ["Se", "2e", 0.1632, 0.25, 0.9847], ["Se", "2e", 0.3868, 0.25, 0.2543]], "relaxed_in": "r²SCAN+U (U = 1.4 eV on Ti)", "starting_structure": "a guess, made by putting other elements into another crystal's structure, and relaxing or resizing it with learned potentials"}, "values": {"sites": {"Y1": {"Vzz_1e21_V_per_m2": 5.17, "asymmetry": 0.55}, "Y2": {"Vzz_1e21_V_per_m2": 4.17, "asymmetry": 0.57}, "Y3": {"Vzz_1e21_V_per_m2": 3.49, "asymmetry": 0.07}, "Ti1": {"Vzz_1e21_V_per_m2": 4.42, "asymmetry": 0.91, "Vzz_axis": "at 32° to its shortest bond (to O)", "isotope": "49Ti", "quadrupole_coupling_size_MHz": 26.4, "highest_NQR_line_MHz": 5.16}, "Ti2": {"Vzz_1e21_V_per_m2": 6.54, "asymmetry": 0.97, "Vzz_axis": "at 46° to its shortest bond (to O)", "isotope": "49Ti", "quadrupole_coupling_size_MHz": 39.1, "highest_NQR_line_MHz": 7.52}, "Ti3": {"Vzz_1e21_V_per_m2": 6.05, "asymmetry": 0.12, "Vzz_axis": "along b", "isotope": "49Ti", "quadrupole_coupling_size_MHz": 36.1, "highest_NQR_line_MHz": 7.73}, "O1": {"Vzz_1e21_V_per_m2": -1.62, "asymmetry": 0.17, "isotope": "17O", "quadrupole_coupling_size_MHz": 1.0, "highest_NQR_line_MHz": 0.299}, "O2": {"Vzz_1e21_V_per_m2": -2.85, "asymmetry": 0.67, "isotope": "17O", "quadrupole_coupling_size_MHz": 1.76, "highest_NQR_line_MHz": 0.493}, "O3": {"Vzz_1e21_V_per_m2": 2.96, "asymmetry": 0.16, "isotope": "17O", "quadrupole_coupling_size_MHz": 1.83, "highest_NQR_line_MHz": 0.547}, "O4": {"Vzz_1e21_V_per_m2": 0.89, "asymmetry": 0.85, "isotope": "17O", "quadrupole_coupling_size_MHz": 0.548, "highest_NQR_line_MHz": 0.149}, "O5": {"Vzz_1e21_V_per_m2": -0.76, "asymmetry": 0.52, "isotope": "17O", "quadrupole_coupling_size_MHz": 0.471, "highest_NQR_line_MHz": 0.135}, "O6": {"Vzz_1e21_V_per_m2": 1.08, "asymmetry": 0.4, "isotope": "17O", "quadrupole_coupling_size_MHz": 0.667, "highest_NQR_line_MHz": 0.194}, "O7": {"Vzz_1e21_V_per_m2": -1.03, "asymmetry": 0.58, "isotope": "17O", "quadrupole_coupling_size_MHz": 0.635, "highest_NQR_line_MHz": 0.18}, "O8": {"Vzz_1e21_V_per_m2": -2.53, "asymmetry": 0.59, "isotope": "17O", "quadrupole_coupling_size_MHz": 1.57, "highest_NQR_line_MHz": 0.443}, "Se1": {"Vzz_1e21_V_per_m2": -4.47, "asymmetry": 0.27}, "Se2": {"Vzz_1e21_V_per_m2": 2.76, "asymmetry": 0.97}}}, "ground_state": {"method": "r²SCAN+U", "program": "dft", "energy_above_hull_meV_per_atom": 0, "magnetic_order": "antiferromagnetic"}, "notes_on_the_results": {"notes": ["Where the asymmetry is near 1, Vzz's sign and axis say little.", "The remaining notes are on the crystal's structure and ground state.", "The electrons with a U may settle in several states, and this is the lowest that a search found in this cell."]}, "run_times": {"this_property": ["r²SCAN+U single point with electric field gradients (32 atoms, 84 k-points, spin-polarised): 4.5 min on 16 vCPUs (Intel Xeon)."]}}